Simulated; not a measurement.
{"formula": "Sc4InN3", "space_group": "P6_3/mmc", "property": "phonon spectrum", "method": {"name": "harmonic phonons by finite displacements in r²SCAN", "program": "The DFT code for the forces and phonopy 4.13 for the interpolation, with our own scripts for the force constants and sums", "known_error": "In our tests on crystals that r²SCAN makes metals without moments, the entropy at 298 K was typically 2% from the measured one and at worst 13% too low (13 crystals), the highest optical frequency at Γ, without any longitudinal shift, typically 4% and at worst 14% (14), and the zone's boundary wasn't tested."}, "notes": ["The force constants are from frozen waves at 8 distinct wavevectors, on a superlattice that is at least 12 Å across. The softest waves were calculated again with more k-points.", "The electrons are smeared by 0.15 eV, which weakens any anomaly that comes from the Fermi surface.", "The sums over the modes are given whether or not the crystal survives to each temperature, and leave out anharmonicity, thermal expansion and the electrons' part.", "The k-points can move a metal's low modes far: in our tests a denser mesh raised one by half in one metal, and made a large imaginary one real in another.", "An instability that the Fermi surface causes between the calculated wavevectors could be missed, as could a weak one to a uniform strain.", "The Debye temperature is that of a Debye spectrum with the same mean frequency, and can lie far from the usual one, which rests on the sound waves.", "The dispersion's lines are in the reciprocal axes of the conventional cell, and run from Γ up to the wave that doubles the primitive cell. A point with * is interpolated, which is least sure for the lowest branches, and can make a real mode imaginary."], "structure": {"cell": {"a": 3.224, "c": 25.209}, "sites": [["Sc", "4e", 0, 0, 0.1492], ["Sc", "4f", "1/3", "2/3", 0.0497], ["In", "2c", "1/3", "2/3", 0.25], ["N", "2a", 0, 0, 0], ["N", "4f", "1/3", "2/3", 0.605]], "relaxed_in": "r²SCAN", "starting_structure": "a calculated one from the Open Quantum Materials Database"}, "values": {"has_imaginary_modes": false, "highest_frequency_cm-1": 591, "optical_frequencies_at_gamma_cm-1": [53, 53, 55, 55, 80, 80, 92, 96, 122, 122, 124, 124, 151, 184, 184, 185, 185, 204, 224, 227, 227, 228, 228, 305, 310, 393, 395, 418, 418, 443, 443, 443, 443, 449, 449, 450, 450, 469, 469, 469, 469, 508, 520, 582, 586], "frequencies_at_zone_boundary_cm-1": {"A": [28, 28, 28, 28, 49, 49, 72, 72, 72, 72, 123, 123, 123, 123, 132, 132, 184, 184, 184, 184, 215, 215, 227, 227, 227, 227, 307, 307, 394, 394, 418, 418, 443, 443, 443, 443, 449, 449, 449, 449, 469, 469, 469, 469, 513, 513, 584, 584], "M": [72, 72, 115, 115, 121, 121, 215, 215, 224, 225, 227, 227, 242, 247, 248, 248, 266, 267, 267, 267, 270, 274, 326, 327, 328, 331, 349, 349, 387, 389, 448, 449, 452, 452, 454, 454, 459, 459, 465, 465, 472, 472, 537, 537, 552, 552, 591, 591], "L": [72, 72, 115, 115, 121, 121, 215, 215, 224, 224, 227, 227, 245, 245, 248, 248, 266, 266, 267, 267, 272, 272, 326, 326, 330, 330, 349, 349, 388, 388, 449, 449, 452, 452, 454, 454, 459, 459, 465, 465, 472, 472, 537, 537, 552, 552, 591, 591]}, "dispersion_cm-1": {"(ζ, 0, 0)": {"ζ = 0": [0, 0, 0, 53, 53, 55, 55, 80, 80, 92, 96, 122, 122, 124, 124, 151, 184, 184, 185, 185, 204, 225, 227, 227, 227, 227, 305, 310, 393, 395, 418, 418, 443, 443, 443, 443, 449, 449, 450, 450, 469, 469, 469, 469, 508, 520, 582, 586], "ζ = 1/4": [69, 70, 95, 97, 109, 111, 159, 160, 162, 167, 178, 179, 193, 201, 214, 215, 233, 236, 245, 247, 248, 248, 278, 279, 282, 284, 319, 321, 374, 374, 424, 424, 437, 440, 443, 443, 453, 453, 471, 471, 484, 489, 496, 500, 538, 538, 556, 556], "ζ = 1/2": [72, 72, 115, 115, 121, 121, 215, 215, 224, 225, 227, 227, 242, 247, 248, 248, 266, 267, 267, 267, 270, 274, 326, 327, 328, 331, 349, 349, 387, 389, 448, 449, 452, 452, 454, 454, 459, 459, 465, 465, 472, 472, 537, 537, 552, 552, 591, 591]}, "(ζ, ζ, 0)": {"ζ = 0": [0, 0, 0, 53, 53, 55, 55, 80, 80, 92, 96, 122, 122, 124, 124, 151, 184, 184, 185, 185, 204, 225, 227, 227, 227, 227, 305, 310, 393, 395, 418, 418, 443, 443, 443, 443, 449, 449, 450, 450, 469, 469, 469, 469, 508, 520, 582, 586], "ζ = 1/3*": [94, 94, 115, 115, 122, 122, 237, 239, 243, 243, 244, 244, 251, 253, 279, 279, 281, 281, 297, 297, 310, 310, 312, 312, 333, 333, 333, 333, 351, 352, 456, 456, 457, 457, 458, 458, 484, 484, 484, 484, 523, 523, 524, 525, 539, 539, 539, 539], "ζ = 1/2": [72, 72, 115, 115, 121, 121, 215, 215, 224, 225, 227, 227, 242, 247, 248, 248, 266, 267, 267, 267, 270, 274, 326, 327, 328, 331, 349, 349, 387, 389, 448, 449, 452, 452, 454, 454, 459, 459, 465, 465, 472, 472, 537, 537, 552, 552, 591, 591]}, "(0, 0, ζ)": {"ζ = 0": [0, 0, 0, 53, 53, 55, 55, 80, 80, 92, 96, 122, 122, 124, 124, 151, 184, 184, 185, 185, 204, 225, 227, 227, 227, 227, 305, 310, 393, 395, 418, 418, 443, 443, 443, 443, 449, 449, 450, 450, 469, 469, 469, 469, 508, 520, 582, 586], "ζ = 1/4*": [14, 14, 25, 41, 41, 64, 64, 72, 78, 78, 114, 123, 123, 124, 124, 146, 184, 184, 185, 185, 208, 222, 227, 227, 227, 227, 306, 309, 393, 395, 418, 418, 443, 443, 443, 443, 449, 449, 450, 450, 469, 469, 469, 469, 509, 518, 583, 585], "ζ = 1/2": [28, 28, 28, 28, 49, 49, 72, 72, 72, 72, 123, 123, 123, 123, 132, 132, 184, 184, 184, 184, 215, 215, 227, 227, 227, 227, 307, 307, 394, 394, 418, 418, 443, 443, 443, 443, 449, 449, 449, 449, 469, 469, 469, 469, 513, 513, 584, 584]}}, "density_of_states": {"bin_width_cm-1": 40, "percent_of_modes": [0, 3, 8, 4, 5, 12, 13, 8, 7, 3, 3, 19, 5, 8, 2]}, "mean_frequency_cm-1": 324, "mean_frequency_by_element_cm-1": {"Sc": 271, "In": 103, "N": 469}, "debye_temperature_of_the_mean_frequency_K": 622, "widest_gap_cm-1": 0, "zero_point_energy_meV_per_atom": 60.3, "vibrational_free_energy_meV_per_atom": {"50 K": 60, "100 K": 59, "200 K": 50, "298 K": 34, "600 K": -55, "1000 K": -228}, "vibrational_entropy_J_per_K_mol_atoms": {"50 K": 1.1, "100 K": 4.3, "200 K": 12.5, "298 K": 19.8, "600 K": 35.2, "1000 K": 47.5}, "isochoric_heat_capacity_J_per_K_mol_atoms": {"50 K": 2.5, "100 K": 7.7, "200 K": 16.0, "298 K": 20.0, "600 K": 23.5, "1000 K": 24.4}, "isochoric_specific_heat_at_298_K_J_per_g_K": 0.475, "mean_on_site_force_constant_N_per_m": {"Sc": 211, "In": 77, "N": 187}, "rms_displacement_along_one_axis_at_298_K_Å": {"Sc": 0.059, "In": 0.086, "N": 0.064}, "rms_displacement_along_one_axis_at_0_K_Å": {"Sc": 0.039, "In": 0.039, "N": 0.052}, "rms_displacement_by_axis_at_298_K_Å": {"Sc": {"c": 0.059, "perpendicular to c": 0.059}, "In": {"c": 0.069, "perpendicular to c": 0.093}, "N": {"c": 0.067, "perpendicular to c": 0.063}}}, "ground_state": {"method": "r²SCAN", "program": "dft", "energy_above_hull_meV_per_atom": 0, "magnetic_order": "none"}, "notes_on_the_results": {"notes": ["The zone's boundary is listed only where a wave doubles the cell. The softest mode there has 52% of its kinetic energy on Sc, 35% on In and 12% on N, and moves the atoms mostly perpendicular to c.", "The spectrum has no gap wider than 6 cm⁻¹."]}, "run_times": {"this_property": ["r²SCAN single point (16 atoms, 512 k-points): 31 s on 4 vCPUs (Intel Xeon).", "r²SCAN single point, 65 runs: from 41 s (16 atoms, 1,728 k-points) to 12 min (64 atoms, 128 k-points) on 16 vCPUs, summing to 4.8 h.", "phonopy, phonon spectrum and thermal properties from given force constants (16 atoms): 4 s on 4 vCPUs (Intel Xeon).", "phonopy, phonon density of states from given force constants (16 atoms): 2 s on 4 vCPUs (Intel Xeon).", "phonopy, phonon dispersion from given force constants (16 atoms): 1 s on 4 vCPUs (Intel Xeon).", "Together these used 77 vCPU-hours."]}}